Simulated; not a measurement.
{"formula": "Mg2Cd3Se5", "space_group": "I-4m2", "property": "lattice thermal conductivity", "of": {"temperature_K": 600}, "method": {"name": "the phonons' Boltzmann equation with three-phonon, four-phonon and isotope scattering, and wave-like tunnelling between branches, on forces from r²SCAN+rVV10", "program": "The DFT code, phono3py 4.13 and FourPhonon 1.3, with our own scripts for the force constants", "known_error": "In our tests near 300 K, some in PBEsol, crystals that were too anharmonic for this method or had imaginary modes came out at 0.3 to 4 times the measured value."}, "notes": ["Mg and Cd are ordered here on sites with like surroundings, over which a real sample may mix them at random. The conductivity is the ordered model's. Scattering by disorder is left out, so the disordered alloy's may be several times lower, above all where it mixes unlike masses.", "An element's sites are numbered in the order in which the structure lists them.", "Wavevectors q are in the reciprocal axes of the conventional cell.", "The remaining notes are on the crystal's structure and ground state.", "The gap in r²SCAN+rVV10 is typically 20 to 30% too narrow, by our tests."], "caution": "Some of these results are doubtful; see the notes after them.", "structure": {"cell": {"a": 4.272, "c": 30.034}, "sites": [["Mg", "4e", 0, 0, 0.4008], ["Cd", "2a", 0, 0, 0], ["Cd", "4e", 0, 0, 0.1984], ["Se", "2c", 0, 0.5, 0.25], ["Se", "4f", 0, 0.5, 0.0518], ["Se", "4f", 0, 0.5, 0.6466]], "relaxed_in": "r²SCAN+rVV10", "starting_structure": "a calculated one, made by putting other elements into a structure from the Materials Project or the Crystallography Open Database and relaxing it with the learned potential PET-OMat"}, "values": {"conductivity_W_per_m_K": null}, "ground_state": {"method": "r²SCAN+rVV10", "program": "dft", "energy_above_hull_meV_per_atom": 12, "magnetic_order": "none"}, "notes_on_the_results": {"notes": ["The conductivity isn't settled, since in displacements as large as thermal motion's at 600 K the cubic forces are 32.9% of the harmonic ones, and we trust force constants of the lattice at rest only up to 30%. Its phonons' widths are on average 4.1% of their frequencies. The fitted force constants give no imaginary phonon.", "The solution itself came to 1.92 W/(m K), as a mean over directions. That and the figures below may be far off, and count as no values. In our tests, crystals that were too anharmonic mostly came out at 0.4 to 0.9 times their measured conductivities, but CuI at 4 times. The force constants were fitted to the forces in 128 randomly displaced supercells, with Born charges found by perturbation theory with r²SCAN.", "By direction, the solution came to 2.06 W/(m K) in the plane of a and b, and 1.65 along c.", "The heat capacity is 1.49 MJ/(m³ K). In displacements as large as classical thermal motion's, the cubic forces are 33% of the harmonic ones. The strongest bonds set that figure, which says little of a loosely held atom. Over all the modes, most of which carry little heat, the phonons' widths are on average 4.1% of their frequencies, and would be 2.1% without four-phonon scattering. Four-phonon collisions make 36% of the scattering of those that carry the heat.", "Half of the heat is carried by phonons below 31 cm⁻¹, and nine tenths below 89, in a spectrum that reaches 320 and whose widest gap runs from 206 to 264. Half is carried by free paths of over 25 nm, in modes that hold 1.2% of the heat capacity. Half is carried by phonons that are faster than 1.8 km/s, and half by those that live longer than 13 ps. These medians follow whichever modes still carry the heat, so more scattering can raise them.", "By frequency, in steps of 20 cm⁻¹ from zero, the shares of the heat are 29, 35, 14, 10, 4 and 4%, with 4% above 120. By branch, counted from the lowest at each wavevector, the first 6 carry 22, 23, 14, 7, 4 and 3%, and the other 24 together 27%.", "These are the 8 modes with the largest shares of the heat on this mesh of 1,014 wavevectors, each with its number of equivalent wavevectors, its frequency, speed and lifetime, and their joint share: branch 1 at q = (0, 0, 1/3), ×2, 8 cm⁻¹, 2.1 km/s, 410 ps, 3.4%; branch 2 at q = (0, 0, 1/3), ×2, 8 cm⁻¹, 2.1 km/s, 410 ps, 3.4%; branch 2 at q = (1/13, 0, 1/3), ×8, 11 cm⁻¹, 1.8 km/s, 91 ps, 3.3%; branch 2 at q = (1/13, 0, 0), ×4, 14 cm⁻¹, 2.3 km/s, 85 ps, 3.2%; branch 1 at q = (1/13, 0, 1/3), ×8, 11 cm⁻¹, 1.7 km/s, 94 ps, 3.0%; branch 3 at q = (0, 0, 1/3), ×2, 13 cm⁻¹, 3.6 km/s, 120 ps, 2.9%; branch 3 at q = (1/13, 0, 1/3), ×8, 30 cm⁻¹, 3.8 km/s, 10 ps, 1.7%; branch 1 at q = (1/13, 1/13, 1/3), ×8, 14 cm⁻¹, 1.8 km/s, 46 ps, 1.5%. The modes nearest Γ also stand for the longer waves that the mesh misses, so their shares, and those of the lowest frequencies, depend on the mesh. The four-phonon rates are sampled at random, so the lifetime and share of a mode that is scattered mostly that way can be far off.", "It would be 75% higher without four-phonon scattering, 1% higher with one isotope of each element, and 1% lower by relaxation times, which treat every collision as resisting the flow. The rise without four-phonon scattering is more than those collisions' share suggests, partly since it rests on modes with little other scattering, which are sampled coarsely. Tunnelling between modes gives 8% of it, or 0.15 W/(m K), which is left out of the shares of the heat above. Our own correction for the longest sound waves, which phono3py's mesh samples poorly, gives 8% of the conductivity. In grains of 100 nm, whose walls scatter every phonon, it is 1.37 W/(m K), or 71% as much. Of the heat in those grains, tunnelling aside, half is carried below 40 cm⁻¹ and nine tenths below 102, and the lowest three branches carry 45%. With the bulk crystal's tunnelling, the conductivity within such a grain is 1.61 W/(m K) along a, 1.61 along b and 0.90 along c. Tunnelling isn't calculated again for the mean values without four-phonon scattering, with one isotope of each element and in grains, but is held at 0.15 W/(m K).", "By the fitted force constants, the lowest optical mode at Γ is 36 cm⁻¹, moving the atoms mostly perpendicular to c, with 64% of its kinetic energy on Cd (35% on Cd1 and 29% on Cd2) and 35% on Se (19% on Se2 and 12% on Se1); and the lowest mode of the waves that double the cell, at the zone-boundary point q = (0, 0, 1), is 22 cm⁻¹, moving the atoms mostly perpendicular to c, with 54% of its kinetic energy on Cd (54% on Cd2) and 43% on Se (21% on Se3 and 17% on Se1). Under 40 cm⁻¹ the fit can be off by tens of cm⁻¹, and can hide a weak instability.", "At 600 K its phonons are strongly damped. Heat then also shifts their frequencies, which is left out, and can change the value by a third or more.", "A separate calculation of its harmonic spectrum, by frozen waves, found no imaginary mode at its own wavevectors."]}, "run_times": {"this_property": ["Drawing of randomly displaced supercells: 2 s on 4 vCPUs (AMD EPYC).", "r²SCAN+rVV10 single point, 132 runs: from 10 s (40 atoms, 4 k-points) to 50 s (50 atoms, 2×2×2 k-mesh) on 16 vCPUs, summing to 41 min.", "r²SCAN DFPT permittivity and Born charges with their ground state (10 atoms, 81 k-points, further k-points of its own for the field's response): 44 s on 16 vCPUs (AMD EPYC).", "phono3py and FourPhonon, phonon Boltzmann transport with three-phonon scattering and randomly sampled four-phonon processes, after a fit of force constants to given forces (10 atoms, 1,014 three-phonon q-points): 5.7 min on 16 vCPUs (AMD EPYC).", "Together these used 13 vCPU-hours."]}}